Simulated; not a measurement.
{"formula": "KBF4", "space_group": "Pnma", "property": "phonon spectrum", "method": {"name": "harmonic phonons by finite displacements in r²SCAN", "program": "Our DFT code for the forces and phonopy 4.13 for the interpolation, with our own scripts for the force constants and sums", "known_error": "In our tests of r²SCAN on insulators without moments, the highest optical frequency at Γ, without any longitudinal shift, was typically 1.3% from the measured one (91 crystals) and the entropy at 298 K 1.2% (62), with nine in ten within about 6 and 4%, but one soft polar mode was 30% too low."}, "notes": ["The force constants are from frozen waves at 8 distinct wavevectors, on a superlattice that is at least 10 Å across.", "The LO–TO splitting is from Born charges and ε∞ found by perturbation theory in our DFT code with r²SCAN.", "The optical frequencies at Γ are without the shift of the longitudinal modes.", "The sums over the modes are given whether or not the crystal survives to each temperature, and leave out anharmonicity and thermal expansion.", "An instability between the calculated wavevectors could be missed, as could a weak one to a uniform strain.", "The Debye temperature is that of a Debye spectrum with the same mean frequency, and can lie far from the usual one, which rests on the sound waves.", "The dispersion's lines are in the reciprocal axes of the conventional cell, and run from Γ up to the wave that doubles the primitive cell. A point with * is interpolated, which is least sure for the lowest branches, and can make a real mode imaginary. At ζ = 0 the longitudinal modes have their shift for that direction.", "Wavevectors q are in the reciprocal axes of the conventional cell.", "The remaining notes are on the crystal's structure and ground state.", "The gap of a halide in r²SCAN is typically 25 to 35% too narrow, by our tests."], "caution": "The crystal's structure or ground state is in some doubt; see the notes after the results.", "structure": {"cell": {"a": 8.577, "b": 5.389, "c": 6.964}, "sites": [["K", "4c", 0.1829, 0.25, 0.1594], ["B", "4c", 0.066, 0.25, 0.6886], ["F", "4c", 0.1878, 0.25, 0.5551], ["F", "4c", 0.4217, 0.25, 0.9029], ["F", "8d", 0.0789, 0.0381, 0.806]], "relaxed_in": "r²SCAN", "starting_structure": "a measured one from the Crystallography Open Database"}, "values": {"has_imaginary_modes": false, "highest_frequency_cm-1": 1180, "optical_frequencies_at_gamma_cm-1": [47, 49, 52, 56, 58, 64, 74, 75, 75, 81, 83, 85, 87, 97, 97, 99, 102, 112, 116, 120, 123, 123, 124, 129, 129, 134, 134, 140, 144, 146, 158, 161, 167, 354, 355, 356, 357, 358, 360, 364, 365, 513, 515, 516, 521, 521, 522, 523, 523, 528, 529, 530, 532, 770, 771, 771, 772, 1017, 1018, 1038, 1041, 1048, 1051, 1055, 1078, 1089, 1097, 1117, 1165], "highest_longitudinal_frequency_at_gamma_cm-1": 1180, "frequencies_at_zone_boundary_cm-1": {"q = (0, 0, 1/2)": [30, 30, 44, 44, 58, 58, 65, 65, 68, 68, 72, 72, 93, 93, 96, 96, 102, 102, 103, 103, 104, 104, 107, 107, 129, 129, 132, 132, 136, 136, 149, 149, 156, 156, 163, 163, 353, 353, 356, 356, 361, 361, 364, 364, 516, 516, 518, 518, 522, 522, 523, 523, 529, 529, 532, 532, 771, 771, 771, 771, 1024, 1024, 1032, 1032, 1055, 1055, 1077, 1077, 1128, 1128, 1138, 1138], "q = (0, 1/2, 1/2)": [34, 34, 54, 54, 69, 69, 73, 73, 79, 79, 81, 81, 85, 85, 95, 95, 99, 99, 105, 105, 108, 108, 119, 119, 121, 121, 126, 126, 145, 145, 149, 149, 152, 152, 159, 159, 353, 353, 356, 356, 359, 359, 365, 365, 515, 515, 520, 520, 522, 522, 523, 523, 529, 529, 529, 529, 770, 770, 770, 770, 1030, 1030, 1033, 1033, 1058, 1058, 1088, 1088, 1112, 1112, 1131, 1131], "q = (1/2, 0, 0)": [36, 36, 43, 43, 52, 52, 60, 60, 71, 71, 73, 73, 81, 81, 85, 85, 93, 93, 103, 103, 104, 104, 110, 110, 125, 125, 133, 133, 134, 134, 140, 140, 153, 153, 191, 191, 354, 354, 357, 357, 360, 360, 363, 363, 514, 514, 518, 518, 522, 522, 523, 523, 530, 530, 532, 532, 770, 770, 772, 772, 1018, 1018, 1039, 1039, 1048, 1048, 1076, 1076, 1098, 1098, 1175, 1175], "q = (1/2, 0, 1/2)": [41, 41, 46, 46, 54, 54, 64, 64, 77, 77, 78, 78, 80, 80, 85, 85, 100, 100, 107, 107, 107, 107, 112, 112, 128, 128, 133, 133, 136, 136, 137, 137, 162, 162, 166, 166, 354, 354, 356, 356, 359, 359, 363, 363, 516, 516, 518, 518, 522, 522, 523, 523, 529, 529, 532, 532, 771, 771, 771, 771, 1024, 1024, 1032, 1032, 1063, 1063, 1073, 1073, 1102, 1102, 1159, 1159], "q = (1/2, 1/2, 0)": [45, 45, 45, 45, 60, 60, 60, 60, 72, 72, 72, 72, 92, 92, 92, 92, 104, 104, 104, 104, 116, 116, 116, 116, 131, 131, 131, 131, 142, 142, 142, 142, 153, 153, 153, 153, 354, 354, 354, 354, 364, 364, 364, 364, 517, 517, 517, 517, 523, 523, 523, 523, 529, 529, 529, 529, 770, 770, 770, 770, 1047, 1047, 1047, 1047, 1066, 1066, 1066, 1066, 1117, 1117, 1117, 1117], "q = (0, 1/2, 0)": [45, 45, 46, 46, 62, 62, 65, 65, 67, 67, 79, 79, 90, 90, 91, 91, 99, 99, 104, 104, 104, 104, 116, 116, 132, 132, 140, 140, 144, 144, 144, 144, 149, 149, 157, 157, 353, 353, 356, 356, 360, 360, 367, 367, 516, 516, 518, 518, 522, 522, 524, 524, 529, 529, 529, 529, 770, 770, 770, 770, 1043, 1043, 1043, 1043, 1069, 1069, 1075, 1075, 1100, 1100, 1128, 1128], "q = (1/2, 1/2, 1/2)": [52, 52, 52, 52, 67, 67, 67, 67, 81, 81, 81, 81, 91, 91, 91, 91, 101, 101, 101, 101, 113, 113, 113, 113, 123, 123, 123, 123, 148, 148, 148, 148, 152, 152, 152, 152, 355, 355, 355, 355, 362, 362, 362, 362, 517, 517, 517, 517, 522, 522, 522, 522, 529, 529, 529, 529, 770, 770, 770, 770, 1030, 1030, 1030, 1030, 1082, 1082, 1082, 1082, 1114, 1114, 1114, 1114]}, "dispersion_cm-1": {"(ζ, 0, 0)": {"ζ = 0": [0, 0, 0, 47, 49, 52, 56, 64, 65, 74, 75, 75, 81, 83, 85, 88, 97, 97, 99, 102, 112, 116, 120, 123, 123, 124, 129, 129, 135, 135, 140, 145, 146, 158, 167, 204, 354, 355, 356, 357, 358, 360, 364, 365, 513, 515, 516, 521, 521, 522, 523, 523, 529, 530, 532, 532, 770, 771, 771, 772, 1017, 1018, 1038, 1041, 1048, 1051, 1057, 1078, 1097, 1117, 1165, 1180], "ζ = 1/4*": [20, 22, 36, 46, 50, 55, 56, 63, 66, 69, 72, 74, 80, 83, 87, 90, 93, 96, 100, 105, 109, 110, 114, 117, 122, 126, 128, 131, 135, 137, 140, 142, 147, 157, 177, 200, 354, 355, 357, 358, 358, 361, 363, 364, 513, 514, 517, 520, 521, 522, 523, 523, 530, 530, 532, 532, 770, 771, 772, 772, 1017, 1018, 1038, 1041, 1048, 1050, 1063, 1084, 1091, 1111, 1169, 1179], "ζ = 1/2": [36, 36, 43, 43, 52, 52, 60, 60, 71, 71, 73, 73, 81, 81, 85, 85, 93, 93, 103, 103, 104, 104, 110, 110, 125, 125, 133, 133, 134, 134, 140, 140, 153, 153, 191, 191, 354, 354, 357, 357, 360, 360, 363, 363, 514, 514, 518, 518, 522, 522, 523, 523, 530, 530, 532, 532, 770, 770, 772, 772, 1018, 1018, 1039, 1039, 1048, 1048, 1076, 1076, 1098, 1098, 1175, 1175]}, "(0, ζ, 0)": {"ζ = 0": [0, 0, 0, 47, 49, 52, 58, 64, 73, 74, 75, 75, 81, 83, 85, 87, 97, 97, 99, 102, 112, 118, 120, 123, 123, 124, 129, 129, 134, 140, 145, 146, 158, 161, 167, 177, 354, 355, 356, 357, 358, 360, 364, 365, 513, 516, 517, 521, 521, 522, 523, 523, 528, 529, 530, 532, 770, 771, 771, 772, 1017, 1038, 1041, 1048, 1051, 1055, 1078, 1089, 1097, 1117, 1118, 1165], "ζ = 1/4*": [24, 34, 47, 51, 52, 52, 56, 60, 73, 77, 77, 79, 86, 87, 92, 93, 95, 99, 99, 103, 107, 108, 109, 117, 128, 130, 134, 135, 136, 143, 145, 147, 155, 156, 161, 168, 353, 354, 355, 357, 360, 362, 363, 367, 514, 516, 517, 519, 521, 522, 523, 524, 529, 529, 529, 531, 770, 771, 771, 771, 1029, 1039, 1042, 1051, 1052, 1072, 1073, 1084, 1095, 1111, 1115, 1151], "ζ = 1/2": [45, 45, 46, 46, 62, 62, 65, 65, 67, 67, 79, 79, 90, 90, 91, 91, 99, 99, 104, 104, 104, 104, 116, 116, 132, 132, 140, 140, 144, 144, 144, 144, 149, 149, 157, 157, 353, 353, 356, 356, 360, 360, 367, 367, 516, 516, 518, 518, 522, 522, 524, 524, 529, 529, 529, 529, 770, 770, 770, 770, 1043, 1043, 1043, 1043, 1069, 1069, 1075, 1075, 1100, 1100, 1128, 1128]}, "(0, 0, ζ)": {"ζ = 0": [0, 0, 0, 47, 49, 52, 56, 58, 64, 74, 75, 80, 81, 83, 85, 87, 97, 97, 99, 102, 112, 116, 120, 123, 123, 128, 129, 129, 134, 135, 143, 145, 158, 161, 167, 188, 354, 355, 356, 357, 358, 360, 364, 365, 513, 515, 518, 521, 521, 522, 523, 523, 528, 529, 530, 532, 770, 771, 771, 772, 1017, 1018, 1038, 1041, 1051, 1055, 1078, 1089, 1097, 1117, 1141, 1167], "ζ = 1/4*": [16, 27, 41, 46, 52, 53, 57, 60, 64, 66, 75, 80, 85, 91, 92, 94, 96, 97, 98, 101, 109, 109, 118, 121, 125, 129, 130, 132, 134, 134, 142, 147, 156, 159, 165, 180, 353, 354, 356, 357, 358, 362, 363, 365, 514, 515, 518, 519, 522, 522, 523, 523, 529, 529, 531, 532, 770, 771, 771, 772, 1020, 1021, 1035, 1038, 1053, 1055, 1077, 1082, 1111, 1123, 1138, 1158], "ζ = 1/2": [30, 30, 44, 44, 58, 58, 65, 65, 68, 68, 72, 72, 93, 93, 96, 96, 102, 102, 103, 103, 104, 104, 107, 107, 129, 129, 132, 132, 136, 136, 149, 149, 156, 156, 163, 163, 353, 353, 356, 356, 361, 361, 364, 364, 516, 516, 518, 518, 522, 522, 523, 523, 529, 529, 532, 532, 771, 771, 771, 771, 1024, 1024, 1032, 1032, 1055, 1055, 1077, 1077, 1128, 1128, 1138, 1138]}}, "density_of_states": {"bin_width_cm-1": 100, "percent_of_modes": [25, 25, 0, 11, 0, 17, 0, 6, 0, 0, 12, 5]}, "mean_frequency_cm-1": 400, "mean_frequency_by_element_cm-1": {"K": 120, "B": 911, "F": 342}, "debye_temperature_of_the_mean_frequency_K": 767, "widest_gap_cm-1": 245, "branch_groups": [{"branches": 36, "range_cm-1": [0, 204], "kinetic_energy_percent": {"F": 63, "K": 33}}, {"branches": 8, "range_cm-1": [353, 367], "kinetic_energy_percent": {"F": 100}}, {"branches": 12, "range_cm-1": [513, 533], "kinetic_energy_percent": {"F": 93}}, {"branches": 4, "range_cm-1": [770, 772], "kinetic_energy_percent": {"F": 100}}, {"branches": 12, "range_cm-1": [1017, 1180], "kinetic_energy_percent": {"B": 80, "F": 20}}], "zero_point_energy_meV_per_atom": 74.3, "vibrational_free_energy_meV_per_atom": {"50 K": 74, "100 K": 70, "200 K": 55, "298 K": 32, "600 K": -72, "1000 K": -264}, "vibrational_entropy_J_per_K_mol_atoms": {"50 K": 3.9, "100 K": 10.0, "200 K": 19.0, "298 K": 25.7, "600 K": 39.8, "1000 K": 51.6}, "isochoric_heat_capacity_J_per_K_mol_atoms": {"50 K": 6.6, "100 K": 10.9, "200 K": 15.2, "298 K": 18.0, "600 K": 22.2, "1000 K": 23.8}, "isochoric_specific_heat_at_298_K_J_per_g_K": 0.858, "mean_on_site_force_constant_N_per_m": {"K": 38, "B": 604, "F": 220}, "rms_displacement_along_one_axis_at_298_K_Å": {"K": 0.159, "B": 0.144, "F": 0.191}, "rms_displacement_along_one_axis_at_0_K_Å": {"K": 0.066, "B": 0.063, "F": 0.079}, "rms_displacement_by_axis_at_298_K_Å": {"K": {"a": 0.139, "b": 0.184, "c": 0.15}, "B": {"a": 0.142, "b": 0.153, "c": 0.135}, "F": {"a": 0.192, "b": 0.195, "c": 0.187}}}, "measured": ["Measured: heat capacity 115 J/(mol K) (298 K).", "Measured: heat capacity 27.36 cal/(mol K) (298 K).", "Measured: heat capacity 112.1 J/(mol K), or 18.68 J/(K·mol of atoms) (orthorhombic, 298 K).", "Measured: standard entropy 130 J/(mol K) (orthorhombic, 298 K).", "Measured: standard entropy 152 J/(mol K), or 25.3 J/(K·mol of atoms) (298 K).", "Measured: standard entropy 152 J/(mol K) (298 K)."], "ground_state": {"method": "r²SCAN", "program": "our DFT code", "energy_above_hull_meV_per_atom": 0, "magnetic_order": "none"}, "notes_on_the_results": {"notes": ["The zone's boundary is listed only where a wave doubles the cell. The softest mode there has 64% of its kinetic energy on F and 29% on K, and moves the atoms mostly along b. F moves furthest.", "The remaining notes are on the crystal's structure and ground state.", "Only estimates put some other structures of this formula higher, so one may still be lower. They rest partly on a stored DFT result in ABINIT's r²SCAN, shifted by a fit to the scale of our DFT code's r²SCAN, and partly on a structure that a learned potential relaxed, and DFT didn't."]}, "run_times": {"this_property": ["Our DFT code, r²SCAN single point, 23 runs (24 atoms, 32 k-points): 19 to 23 s each on 4 vCPUs, summing to 8.2 min.", "Our DFT code, r²SCAN single point, 71 runs (48 atoms, 16 k-points): 9 to 20 s each on 16 vCPUs (AMD EPYC), summing to 18 min.", "Our DFT code, r²SCAN DFPT permittivity and Born charges with their ground state (24 atoms, 36 k-points, further k-points of its own for the field's response): 15 s on 16 vCPUs (AMD EPYC).", "phonopy, phonon spectrum and thermal properties from given force constants (24 atoms): 5 s on 4 vCPUs (AMD EPYC).", "phonopy, phonon density of states from given force constants (24 atoms): 3 s on 4 vCPUs (AMD EPYC).", "phonopy, phonon dispersion from given force constants (24 atoms): 2 s on 4 vCPUs (AMD EPYC).", "Together these used 5.4 vCPU-hours."]}}